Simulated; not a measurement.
{"formula": "Sb2TeS2", "space_group": "R3m", "property": "Seebeck coefficient against doping and temperature", "of": {"carriers": "holes"}, "method": {"name": "Boltzmann equation at a constant relaxation time, on HSE06's bands with spin–orbit coupling, as our own script fitted them to its levels and r²SCAN's", "program": "The DFT code and BoltzTraP2 26.3.1", "known_error": "In our tests on 16 doped crystals with gaps under 1 eV in r²SCAN, it missed 66 measured coefficients by 20 μV/K in the median, and nine in ten by under 70. Our checks add no k-points between the lines that a note describes, so a value can occasionally be off by several times what they show, above all where many bands cross near an edge, as in a supercell."}, "notes": ["Each mass is that of one parabolic band with as many holes and the same conductivity or Seebeck coefficient. Those are of the holes alone, and count the undoped crystal's own among them.", "The values without an axis are for grains of all orientations side by side.", "While one sign of carrier conducts, the coefficient depends on how the relaxation time changes with energy, and not on its length. The second set of values has scattering in proportion to the density of states, which in doped crystals missed measurements by more, nearly always falling short, and sometimes had the wrong sign.", "The highest power factor is sought among the dopings of 10¹⁷ to 10²¹ per cm³ that give the coefficient the carriers' own sign, and leave the Fermi level within 0.5 eV of the gap.", "Doping only moves the Fermi level in the static crystal's bands, which is crude at 10²¹ per cm³. Phonon drag and polarons are left out, and whether the crystal can be so doped or so heated isn't calculated.", "The remaining notes are on the crystal's structure and ground state.", "Without spin–orbit coupling, a narrow gap in r²SCAN+rVV10 of a compound of Sb, Te, Hg or Tl can be too wide as well as too narrow.", "With spin–orbit coupling a gap in r²SCAN+rVV10 is usually too narrow, so it needn't be nearer the real one than the gap without."], "caution": "Some of these results are doubtful; see the notes after them.", "structure": {"cell": {"a": 4.026, "c": 28.719}, "sites": [["Sb", "3a", 0, 0, 0], ["Sb", "3a", 0, 0, 0.2121], ["Te", "3a", 0, 0, 0.3958], ["S", "3a", 0, 0, 0.6048], ["S", "3a", 0, 0, 0.8312]], "relaxed_in": "r²SCAN+rVV10", "starting_structure": "a calculated one from the Alexandria database"}, "values": {"net_doping_per_cm3": [1e+18, 1e+19, 1e+20, 1e+21], "seebeck_coefficient_microvolt_per_K": {"300 K": [535, 341, 176, 57], "600 K": [650, 460, 270, 108], "900 K": [244, 496, 324, 146]}, "seebeck_coefficient_with_scattering_by_density_of_states_microvolt_per_K": {"300 K": [435, 244, 95, 24], "600 K": [524, 364, 183, 53], "900 K": [-260, 312, 241, 84]}, "seebeck_coefficient_by_axis_microvolt_per_K": {"a": {"300 K": [542, 349, 182, 58], "600 K": [654, 465, 274, 110], "900 K": [180, 494, 327, 148]}, "c": {"300 K": [521, 328, 164, 55], "600 K": [643, 449, 260, 104], "900 K": [446, 501, 317, 141]}}, "conductivity_over_relaxation_time_1e18_per_ohm_m_s": {"300 K": [0.068, 0.67, 6.4, 55], "600 K": [0.061, 0.6, 5.9, 51], "900 K": [0.15, 0.55, 5.2, 46]}, "conductivity_over_relaxation_time_by_axis_1e18_per_ohm_m_s": {"a": {"300 K": [0.066, 0.66, 6.5, 59], "600 K": [0.063, 0.62, 6.1, 54], "900 K": [0.18, 0.58, 5.5, 49]}, "c": {"300 K": [0.072, 0.7, 6.3, 49], "600 K": [0.058, 0.57, 5.5, 44], "900 K": [0.11, 0.49, 4.7, 39]}}, "undoped_seebeck_coefficient_microvolt_per_K": {"600 K": null, "900 K": 56}, "undoped_seebeck_coefficient_with_scattering_by_density_of_states_microvolt_per_K": {"600 K": -461, "900 K": -337}, "undoped_seebeck_coefficient_by_axis_microvolt_per_K": {"a": {"600 K": null, "900 K": null}, "c": {"600 K": 361, "900 K": 321}}, "undoped_conductivity_over_relaxation_time_1e18_per_ohm_m_s": {"600 K": 0.0082, "900 K": 0.15}, "undoped_conductivity_over_relaxation_time_by_axis_1e18_per_ohm_m_s": {"a": {"600 K": 0.0094, "900 K": 0.17}, "c": {"600 K": 0.0056, "900 K": 0.091}}, "undoped_carriers_of_each_sign_per_cm3": {"600 K": 6.6e+16, "900 K": 1.3e+18}, "fermi_level_below_the_valence_band_top_eV": {"300 K": [-0.09, -0.02, 0.05, 0.2], "600 K": [-0.25, -0.13, 0.0, 0.18], "900 K": [-0.39, -0.26, -0.07, 0.15]}, "conductivity_mass_in_electron_masses": {"300 K": [0.41, 0.42, 0.44, 0.51], "600 K": [0.47, 0.47, 0.48, 0.55], "900 K": [0.53, 0.53, 0.54, 0.62]}, "seebeck_mass_in_electron_masses": {"300 K": [1.4, 1.4, 1.7, 1.9], "600 K": [1.8, 1.8, 1.9, 2.0], "900 K": [1.9, 1.9, 1.9, 1.9]}, "highest_power_factor_over_relaxation_time_1e10_W_per_m_K2_s": {"300 K": 25, "600 K": 64, "900 K": 98}, "doping_at_that_power_factor_per_cm3": {"300 K": 3e+20, "600 K": 6e+20, "900 K": 8e+20}, "seebeck_coefficient_at_that_power_factor_microvolt_per_K": {"300 K": 108, "600 K": 144, "900 K": 162}, "gap_of_these_bands_eV": 0.7}, "ground_state": {"method": "r²SCAN+rVV10", "program": "dft", "energy_above_hull_meV_per_atom": 44, "magnetic_order": "none"}, "notes_on_the_results": {"notes": ["The bands are r²SCAN's, corrected by a fit to HSE06's own levels at 56 k-points. Near the edges the fit misses a point that is left out of it by about 2 meV, on average.", "The bands have a gap of 0.70 eV.", "Within 0.3 eV of their top, the valence bands have maxima at a point near k = (0.28, 0, 1) (6 valleys, in one spin–orbit branch), at a point near k = (0.03, 0, 0) (one valley, in one spin–orbit branch, 0.02 eV lower), at a point near k = (0.28, 0, 0.97) (6 valleys, in one spin–orbit branch, 0.10 eV lower) and at a point near k = (0.17, 0.42, 1) (6 valleys, in one spin–orbit branch, 0.26 eV lower). Here k is in the reciprocal axes of the conventional cell. Valleys with a barrier of under 15 meV between them count as one. Where the coupling parts the spins, a valley that is named for a point may lie beside it. Where two bands cross, the interpolation can make the crossing look like a valley.", "The sums count the calculated bands' states within 1.2 eV of the band edges, with BoltzTraP2's limit on the Fermi function's argument (fd._FD_XMAX) set to 60. For the second set, our script finds the mean squared velocity at each energy in bins of 0.005 meV, on up to eight randomly shifted k-meshes.", "BoltzTraP2 interpolated the bands from 2,121 k-points that symmetry leaves distinct, and misses further points near the edges by about 1 meV. The crystal's lattice planes lie up to 9.6 Å apart, so each k-point near a band edge was put on a line of 16 across the zone, at right angles to those planes. As a check, the sums were repeated with lines of half as many, and with a Fourier series that is smoother from one line to the next, each time with other random shifts. That changes the given tables of Seebeck coefficients and conductivities by 5% or less, with a coefficient's size taken as at least 86 μV/K and at most 500. Any that it changes by over 5%, or doesn't give, is null, as is an axis's coefficient wherever its conductivity is. So is any mass or power factor that rests on one, or itself changes by over 10%, or whose best doping isn't settled.", "The undoped crystal's own electrons and holes change the coefficient by 10 μV/K or more up to 10¹⁹ per cm³ at 900 K, and the second set's often at heavier doping and lower temperature too. Those values hang on the gap, and on giving electrons and holes the same relaxation time.", "The undoped values hang on the gap, and the coefficient above all on the assumption that electrons and holes have the same relaxation time. At 900 K the two sets disagree even in its sign, so the bands alone don't settle it. At 600 K they hold only for a perfect crystal, since a real one's defects can outnumber so few carriers. At 300 K so few carriers cross the gap that they aren't given."]}, "run_times": {"this_property": ["r²SCAN single point, 2 runs (5 atoms): 8 s (100 k-points) and 9 s (392 k-points) on 4 vCPUs (Intel Xeon).", "r²SCAN single point with band energies, 6 runs (5 atoms, 200 k-points): from 7 s (bands at 60 k-points) to 16 s (bands at 104 k-points) on 4 vCPUs, summing to 70 s.", "r²SCAN+SOC single point with band energies, 13 runs (5 atoms, 147 k-points): from 11 s (bands at 48 k-points) to 54 s (bands at 187 k-points) on 16 vCPUs, summing to 8.4 min.", "r²SCAN+SOC single point with band energies, 3 runs (5 atoms, 147 k-points): from 15 s (bands at 8 k-points) to 17 s (bands at 10 k-points) on 4 vCPUs (AMD EPYC), summing to 48 s.", "Gaussian-process model of a hybrid's correction to the bands, 3 runs: 2 s each on 4 vCPUs (Intel Xeon), summing to 6 s.", "HSE06+SOC single point with band energies, 2 runs (5 atoms, 50 k-points, light settings): 87 s (bands at 26 k-points) and 96 s (bands at 20 k-points) on 16 vCPUs (AMD EPYC).", "BoltzTraP2, band interpolation and Boltzmann transport (5 atoms, 12 bands, 2,121 irreducible k-points): 1.9 min on 16 vCPUs (AMD EPYC).", "BoltzTraP2, band interpolation and Boltzmann transport, 2 runs (5 atoms, 12 bands): 87 s (2,121 irreducible k-points) and 93 s (1,077 irreducible k-points) on 4 vCPUs (AMD EPYC).", "BoltzTraP2, band interpolation and search for valleys (5 atoms, 12 bands, 448 irreducible k-points): 34 s on 4 vCPUs (AMD EPYC).", "Together these used 4.0 vCPU-hours."]}}